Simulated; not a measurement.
{"formula": "SrCuCrTe3", "space_group": "P2_1/m", "property": "electric field gradients and quadrupole couplings", "method": {"name": "r²SCAN+rVV10", "program": "dft", "known_error": "In our tests on 74 crystals, none a known magnet or with a U, 83 quadrupole couplings lay typically 10% from the measured ones, but small ones can be far off, and in four salts with nearly degenerate d orbitals Fe's Mössbauer splittings were mostly 1.6 to 3 times too large."}, "notes": ["The gradients are for atoms at rest. Vzz is the tensor's principal value of largest size. A coupling is the size of eQVzz/h, for the isotope's tabulated quadrupole moment Q (Stone, IAEA, INDC(NDS)-0833, 2021). A site's number counts its element's sites in the structure's order.", "Spin–orbit coupling is left out, which can move the gradients at and beside Te. In our tests it moved some heavy elements' by next to nothing, and Bi's in Bi₂Se₃ by over half.", "The gradients are those of the magnetic state, whose order, uneven filling of the orbitals or slight distortion can give a site a gradient or an asymmetry that the structure's symmetry forbids. Where it makes a site's atoms differ, the largest is given. An NQR line leaves out the hyperfine field of that order, which would split it.", "The remaining notes are on the crystal's structure and ground state.", "The ground state's band edges weren't searched for again with spin–orbit coupling, so its gap with that may be too wide. The ground state's two gaps alone don't show whether spin–orbit coupling has inverted the bands.", "r²SCAN+rVV10 can choose the wrong magnetic order, or give one to a crystal that really has none."], "caution": "The crystal's structure or ground state is in some doubt; see the notes after the results.", "structure": {"cell": {"a": 8.383, "b": 4.172, "c": 9.373, "beta": 103.9}, "sites": [["Sr", "2e", 0.1892, 0.25, 0.2595], ["Cu", "2e", 0.0667, 0.25, 0.5746], ["Cr", "2e", 0.6668, 0.25, 0.1537], ["Te", "2e", 0.1199, 0.25, 0.869], ["Te", "2e", 0.5535, 0.25, 0.8537], ["Te", "2e", 0.748, 0.25, 0.4582]], "relaxed_in": "r²SCAN+rVV10", "starting_structure": "a calculated one from the Open Quantum Materials Database"}, "values": {"sites": {"Sr": {"Vzz_1e21_V_per_m2": 2.24, "asymmetry": 0.0, "isotope": "87Sr", "quadrupole_coupling_size_MHz": 16.5, "highest_NQR_line_MHz": 2.75}, "Cu": {"Vzz_1e21_V_per_m2": 1.6, "asymmetry": 0.71, "Vzz_axis": "along c (towards a neighbouring Te)", "isotope": "63Cu", "quadrupole_coupling_size_MHz": 8.52, "highest_NQR_line_MHz": 4.61}, "Cr": {"Vzz_1e21_V_per_m2": -1.28, "asymmetry": 0.77, "isotope": "53Cr", "quadrupole_coupling_size_MHz": 4.64, "highest_NQR_line_MHz": 2.53}, "Te1": {"Vzz_1e21_V_per_m2": -5.75, "asymmetry": 0.78}, "Te2": {"Vzz_1e21_V_per_m2": -5.14, "asymmetry": 0.21}, "Te3": {"Vzz_1e21_V_per_m2": 13.2, "asymmetry": 0.22}}}, "ground_state": {"method": "r²SCAN+rVV10", "program": "dft", "energy_above_hull_meV_per_atom": 61, "magnetic_order": "antiferromagnetic"}, "notes_on_the_results": {"notes": ["By Löwdin's projections, Cu's d orbitals hold 9.82 electrons, and dxy + dx²−y² − (dxz + dyz)/2 − dz² is 0.00, with z along the axis of Vzz. These counts move charge from anions to cations, so they compare only between sites with like neighbours, and to about 0.03 electron. A positive imbalance makes Vzz more positive, but uneven p orbitals, which aren't counted, often outweigh it.", "The remaining notes are on the crystal's structure and ground state.", "Calculated moments can open a gap as narrow as this crystal's in one that is really a metal, as r²SCAN's do in TaSe₂, though a real gap may also be wider."]}, "run_times": {"this_property": ["r²SCAN+rVV10 single point with electric field gradients (24 atoms, 144 k-points, spin-polarised): 2.7 min on 16 vCPUs (AMD EPYC).", "r²SCAN+rVV10 single point (24 atoms, 144 k-points, spin-polarised): 3.3 min on 16 vCPUs (AMD EPYC).", "Together these used 96 vCPU-minutes."]}}